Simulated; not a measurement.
{"formula": "Zr2Fe3Si4", "space_group": "Cmce", "property": "orbital make-up of the electronic states", "method": {"name": "r²SCAN, with Löwdin's projections of the states", "program": "our DFT code", "known_error": "In our tests on 61 crystals, our DFT code and VASP agreed within 0.05 eV on a centre and 1 point on a share nine times in ten, but another choice of orbitals often changes a share by 10 to 60% of itself, and typically moves a centre by 0.1 eV, or by 0.3 for an early metal's d and 0.7 for a metal's p."}, "notes": ["Our DFT code projects the states on free atoms' orbitals, made orthogonal by Löwdin's method, and our own script averages over energy, so counts and shares are approximate.", "A shell's centre is the mean energy of the middle 80% of its filled states, over all its element's atoms, and its marks are the means around their 10% and 90% points. Its count includes its share of the bonds, so a formally empty shell has one too.", "Energies are from the Fermi level, and states are counted down to −12 eV, or −17 for Zr 4d and Si 3p. A shell may have gaps between its marks, so its centre is a mean and needn't be a level. Weight in a distant band can pull a mark far out, and the centre too.", "Densities of states are of both spins, and are converged to about 5%, except beside narrow peaks and in dips. Those at the Fermi level are averaged over about 0.1 eV, so beside a steep edge they take in its tail.", "The rest of the states lies in shells that aren't named, such as most elements' outer s, or in no orbital, as between the atoms. Most metals' empty p shells aren't projected on, so their neighbours' counts and shares take in part of that weight.", "The remaining notes are on the crystal's structure and ground state.", "r²SCAN puts the magnetic metals Cr, Fe and Co too low in energy beside many of their compounds, so one that has been made can seem unstable, most of all where that element is among its competing phases.", "r²SCAN can give a metal moments that are too large, or that the real one lacks, and can choose the wrong order."], "caution": "The crystal's structure or ground state is in some doubt; see the notes after the results.", "structure": {"cell": {"a": 5.143, "b": 14.078, "c": 6.877}, "sites": [["Zr", "8f", 0, 0.1043, 0.4017], ["Fe", "4a", 0, 0, 0], ["Fe", "8e", 0.25, 0.2704, 0.25], ["Si", "8e", 0.25, 0.4384, 0.25], ["Si", "8f", 0, 0.1746, 0.0225]], "relaxed_in": "r²SCAN", "starting_structure": "a calculated one from the Alexandria database"}, "values": {"filled_shells": {"Zr 4d": {"electrons_per_atom": 3.3, "centre_eV": -2.73, "lower_mark_eV": -7.0, "upper_mark_eV": -0.6}, "Fe 3d": {"electrons_per_atom": 6.9, "centre_eV": -2.35, "lower_mark_eV": -4.5, "upper_mark_eV": -0.7}, "Si 3p": {"electrons_per_atom": 2.9, "centre_eV": -4.05, "lower_mark_eV": -8.0, "upper_mark_eV": -1.3}}, "states_at_the_fermi_level_per_eV_per_atom": 0.42, "mean_states_per_eV_per_atom_in_ranges_from_the_fermi_level": {"−1.5 to 0 eV": 0.73, "−0.3 to 0 eV": 0.48, "0 to 0.3 eV": 0.5, "0 to 1.5 eV": 0.55}, "shares_at_the_fermi_level_percent": {"Fe 3d": 52, "Zr 4d": 26, "Si 3p": 13, "the rest": 9}, "states_at_the_fermi_level_per_eV_per_atom_of_its_element": {"Zr 4d": 0.49, "Fe 3d": 0.64, "Si 3p": 0.12}}, "ground_state": {"method": "r²SCAN", "program": "our DFT code", "energy_above_hull_meV_per_atom": 45, "magnetic_order": "antiferromagnetic", "kind_of_order_is_decided_in_this_method": false}, "notes_on_the_results": {"notes": ["Within 1.5 eV of the Fermi level the density of states, per eV and atom and averaged over about 0.1 eV, is highest (1.07) at −1.40 eV. Within 1.5 eV of the Fermi level it is lowest (0.41) at +0.65 eV.", "The remaining notes are on the crystal's structure and ground state.", "The magnetic order is undecided, since the lowest states are too close to rank with confidence."]}, "run_times": {"this_property": ["Our DFT code, r²SCAN single point with density of states (36 atoms, 105 k-points, 650-point k-mesh for the density of states, spin-polarised): 4.8 min on 16 vCPUs (AMD EPYC)."]}}